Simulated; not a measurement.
{"formula": "Ba3SrCo4O12", "space_group": "Pm", "property": "refractive index and optical absorption", "method": {"name": "r²SCAN+U by independent particles, moved to HSE06's gap, without excitons, local fields, phonons or spin–orbit coupling", "program": "dft", "known_error": "We have no test on magnets, and in our tests on 54 other crystals with direct gaps over 1.2 eV, it missed the refractive index measured below the gap by 3% on average."}, "notes": ["In a magnet one shift for all transitions is crude, and those within an ion's own shell, which colour many such crystals, are missing.", "The onsets share the error of HSE06's gap. In our tests on 44 magnetic insulators of 3d metals, HSE06 missed the measured gap, mostly an edge of absorption, by 0.7 eV on average, and was usually too wide.", "The remaining notes are on the crystal's structure and ground state.", "In our tests on oxides, the gap in r²SCAN with a U missed measured ones by 0.5 eV on average, and was about as often too wide as too narrow.", "r²SCAN+U can choose the wrong magnetic order, or give one to a crystal that really has none."], "caution": "The crystal's structure or ground state is in some doubt; see the notes after the results.", "structure": {"cell": {"a": 4.779, "b": 5.621, "c": 9.696, "beta": 91.48}, "sites": [["Ba", "1a", 0, 0, 0], ["Ba", "1a", 0.497, 0, 0.6678], ["Ba", "1b", 0.5079, 0.5, 0.1692], ["Sr", "1b", 0.9925, 0.5, 0.5022], ["Co", "1a", 0.3073, 0, 0.337], ["Co", "1a", 0.8069, 0, 0.3377], ["Co", "1b", 0.2048, 0.5, 0.8302], ["Co", "1b", 0.7043, 0.5, 0.8294], ["O", "1a", 0.0651, 0, 0.4866], ["O", "1a", 0.5493, 0, 0.1862], ["O", "1b", 0.4415, 0.5, 0.6792], ["O", "1b", 0.9601, 0.5, 0.9801], ["O", "2c", 0.0536, 0.2238, 0.265], ["O", "2c", 0.4584, 0.2794, 0.9057], ["O", "2c", 0.5647, 0.2225, 0.4114], ["O", "2c", 0.9507, 0.2811, 0.7533]], "relaxed_in": "r²SCAN+U (U = 2.3 eV on Co)", "starting_structure": "a calculated one from the Alexandria database"}, "values": {"refractive_index_at_long_wavelengths": 2.32, "electronic_permittivity": 5.37, "refractive_index_at_589_nm": 2.47, "refractive_index_at_589_nm_by_polarisation": {"along b": 2.34, "perpendicular to the ab plane": 2.34, "along a": 2.71}, "birefringence_at_long_wavelengths": 0.294, "birefringence_at_589_nm": 0.376, "abbe_number": 10, "onset_of_direct_absorption_at_1_per_μm_eV": 3.03, "onset_above_band_gap_eV": 0.21, "onset_of_direct_absorption_at_10_per_μm_eV": 3.21, "direct_absorption_at_589_nm_per_μm": 0, "efficiency_of_an_ideal_solar_cell_0.5_μm_thick_by_direct_absorption_percent": 4.1}, "ground_state": {"method": "r²SCAN+U", "program": "dft", "energy_above_hull_meV_per_atom": 9, "magnetic_order": "antiferromagnetic", "kind_of_order_is_decided_in_this_method": false}, "notes_on_the_results": {"notes": ["Every transition is moved up by 1.31 eV, which makes the least direct gap 2.86 eV, as in HSE06. The band gap in HSE06 is 2.82 eV, and without phonons nothing is absorbed between the two. The calculated cell, of 40 atoms, is nearly 4 copies of a smaller one, whose bands it folds together, so the least direct gap here may be an indirect gap of that smaller cell.", "The transition across r²SCAN+U's least direct gap is forbidden or nearly so: its Kane energy 2|p|²/m is under 0.01 eV. The first transition at that point whose mean Kane energy is 1 eV or more lies 2.19 eV higher.", "Some polarisation reaches 1 per μm at 2.98 eV, and at 3.14 eV all of them do, a spread of 0.16 eV. The first polarisation lies at 3° from b and the last at 20° from c, 73° apart. In between, the strongest absorption falls back to 1.8 per μm, at 3.14 eV.", "Up to 10 eV, the mean ε₂, smoothed by 0.1 eV, has peaks of 2.5 at 3.3 eV, 7.6 at 4.3 eV, 7.3 at 5.5 eV and 2.8 at 7.5 eV.", "Sunlight (AM1.5G) offers 2.9 mA/cm² above the band gap of 2.82 eV, of which a film 500 nm thick on a mirror, with no reflection at its front, absorbs 1.8. With only the radiative loss of a perfect absorber with that gap, a film's efficiency would be 4.1%.", "The remaining notes are on the crystal's structure and ground state.", "The magnetic order is undecided, since the lowest states are too close to rank with confidence.", "The gap depends on the order: in r²SCAN+U and on the same k-points, another state, with a net moment of 4.0 μB per formula unit, has a gap that is 0.10 eV narrower."]}, "run_times": {"this_property": ["HSE06 single point with band energies (40 atoms, 20 k-points, bands at 6 k-points, spin-polarised): 3.3 min on 32 vCPUs (AMD EPYC).", "r²SCAN+U single point with independent-particle optics (40 atoms, 72 k-points, 374 bands, k·p interpolation between the k-points, spin-polarised): 7.1 min on 16 vCPUs (AMD EPYC).", "r²SCAN+U single point with independent-particle optics (40 atoms, 72 k-points, 1 k-point for the optics, 136 empty bands, spin-polarised): 5.3 min on 16 vCPUs (AMD EPYC).", "Together these used 5.1 vCPU-hours."]}}